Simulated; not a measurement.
{"formula": "NaPbAuS2", "space_group": "P2/c", "property": "orbital make-up of the electronic states", "method": {"name": "r²SCAN+rVV10, with Löwdin's projections of the states", "program": "our DFT code", "known_error": "In our tests on 61 crystals, our DFT code and VASP agreed within 0.05 eV on a centre and 1 point on a share nine times in ten, but another choice of orbitals often changes a share by 10 to 60% of itself, and typically moves a centre by 0.1 eV, or by 0.3 for an early metal's d and 0.7 for a metal's p."}, "notes": ["Our DFT code projects the states on free atoms' orbitals, made orthogonal by Löwdin's method, and our own script averages over energy, so counts and shares are approximate.", "A shell's centre is the mean energy of the middle 80% of its filled states, over all its element's atoms, and its marks are the means around their 10% and 90% points. Its count includes its share of the bonds, so a formally empty shell has one too.", "Energies are from the valence-band top, and states are counted down to −12 eV, or −17 for Pb 6s, Pb 6p and S 3p. A shell may have gaps between its marks, so its centre is a mean and needn't be a level. Weight in a distant band can pull a mark far out, and the centre too.", "The shares of the highest filled and the lowest empty state are means over any states that are degenerate with them. Those within 0.3 eV can differ, since a flatter band nearby can outweigh that state.", "The rest of the states lies in shells that aren't named, such as most elements' outer s, or in no orbital, as between the atoms. Most metals' empty p shells aren't projected on, so their neighbours' counts and shares take in part of that weight.", "These states are calculated without spin–orbit coupling, which would split Au 5d and Pb 6p.", "The remaining notes are on the crystal's structure and ground state.", "Without spin–orbit coupling, the gap in r²SCAN+rVV10 of a compound of Pb, Bi or Po can be far wider than the real one, as it is in PbTe and Bi₂Te₃.", "With spin–orbit coupling a gap in r²SCAN+rVV10 is usually too narrow, so it needn't be nearer the real one than the gap without."], "structure": {"cell": {"a": 6.952, "b": 4.768, "c": 7.522, "beta": 101.72}, "sites": [["Na", "2e", 0, 0.4901, 0.25], ["Pb", "2f", 0.5, 0.8426, 0.25], ["Au", "2a", 0, 0, 0], ["S", "4g", 0.2785, 0.2741, 0.0484]], "relaxed_in": "r²SCAN+rVV10", "starting_structure": "a calculated one from the Alexandria database"}, "values": {"filled_shells": {"Pb 6s": {"electrons_per_atom": 2.0, "centre_eV": -7.29, "lower_mark_eV": -9.2, "upper_mark_eV": -1.7}, "Pb 6p": {"electrons_per_atom": 1.5, "centre_eV": null, "lower_mark_eV": null, "upper_mark_eV": -1.4}, "Au 5d": {"electrons_per_atom": 9.5, "centre_eV": -3.94, "lower_mark_eV": -5.2, "upper_mark_eV": -2.2}, "S 3p": {"electrons_per_atom": 4.8, "centre_eV": -2.71, "lower_mark_eV": -5.7, "upper_mark_eV": -0.9}}, "shares_within_0.3_eV_of_the_valence_band_top_percent": {"S 3p": 70, "Pb 6s": 13, "Au 5d": 11, "Pb 6p": 2, "the rest": 3}, "shares_within_0.3_eV_of_the_conduction_band_bottom_percent": {"Pb 6p": 73, "S 3p": 8, "Au 5d": 1, "the rest": 18}, "shares_of_the_highest_filled_state_percent": {"S 3p": 72, "Pb 6s": 14, "Au 5d": 11, "Pb 6p": 1, "the rest": 2}, "shares_of_the_lowest_empty_state_percent": {"Pb 6p": 76, "S 3p": 6, "the rest": 18}}, "ground_state": {"method": "r²SCAN+rVV10", "program": "our DFT code", "energy_above_hull_meV_per_atom": 38, "magnetic_order": "none"}, "notes_on_the_results": {"notes": ["Part of Pb 6p lies far down, among the s bands, which pull its lower mark down to −12.2 eV, and can pull its centre too, which comes out at −4.05 eV, so neither is given as a value."]}, "run_times": {"this_property": ["Our DFT code, r²SCAN+rVV10 single point with density of states (10 atoms, 96 k-points, 768-point k-mesh for the density of states): 13 s on 16 vCPUs (AMD EPYC)."]}}